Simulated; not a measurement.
{"material": "amorphous La₀.₈Ti₀.₂O₁.₆ on 4H-SiC", "family": "amorphous insulators on GaN and silicon carbide", "design": {"channel": "4H-SiC", "host": "La", "guest": "Ti", "share": 0.2, "nitrogen": 0}, "what": "one periodic stack of amorphous La₀.₈Ti₀.₂O₁.₆ and 4H-SiC(0001), with two interfaces", "formula": "La28Ti7C120H24O68Si120", "method": "Quenched from the melt with the learned potential PET-MAD, and partly relaxed in r²SCAN with the channel's inner planes held. The barriers use this stack's line-up, HSE06 edges for the channel, and dielectric-dependent PBE0 edges for the vibrating glass. The channel is two mirrored halves, whose backs are capped with hydrogen and face each other across a gap.", "check_against_measurements": {"summary": "Barriers for holes were compared with 18 photoemission values from three groups, mostly of simple oxides on GaN. A change of insulator within one group's values was 0.63 eV off, against 1.03 eV for predicting no change, but among the metal oxides alone it was hardly better than predicting no change. Barriers for electrons failed the same check (1.6 eV off, no better than no change), and oxynitrides, the interface's own dipole and the other properties are unchecked.", "properties": {"barrier for holes": {"bar": "missed, with an error in a change of 0.63 eV, where 0.5 was allowed and predicting no change gives 1.03", "least_change_taken_as_resolved": "0.65 eV"}}, "failed": {"barrier for electrons": "an error in a change of 1.63 eV, against a bar of 0.50 and 1.60 for predicting no change"}}, "known_limit": "Against 12 measured cases on GaN and SiC, ten of this method's conduction edges were within about 0.8 eV, as often high as low. MgO's was about 3 eV too low, and that of an oxide of Al and Ti 1.5 eV too high. So a change in the barrier for electrons between insulators was no better than predicting none.", "caveats": ["By our own rule, a cell is partly crystallised if its cations' strongest Bragg peak is over half a perfect crystal's. Glassy ones have 0.15 to 0.4 of it, and some lie between.", "The hybrid's gaps of these glasses can miss those of real films by about 2 eV either way. Silica's is 9.9 eV against a measured 8.9 (Afanas'ev and Stesmans, 2000), and MgO's barriers on GaN are 2.3 eV for holes and 0.1 for electrons, against a measured 1.2 and 2.8 (Supardan and colleagues, 2019)."], "quench_ps": 13.8, "partly_crystallised": false, "strongest_bragg_peak_of_the_cations": 0.284, "barriers_ev": {"electrons": 0.378, "holes": 1.94}, "r2scan_gap_at_one_k_point_ev": 1.846, "largest_force_left_ev_angstrom": 0.157, "structure_from_learned_potential": {"lattice_angstrom": [[9.228, 5.328, 0.0], [-9.228, 5.328, 0.0], [0.0, 0.0, 46.001]], "sites_fractional": [["Si", 0.994, 0.4973, 0.5955], ["Si", 0.1659, 0.8323, 0.5984], ["Si", 0.003, 0.0047, 0.5969], ["Si", 0.1653, 0.3396, 0.5944], ["Si", 0.3363, 0.6678, 0.596], ["Si", 0.3342, 0.1662, 0.5956], ["Si", 0.4998, 0.5005, 0.5961], ["Si", 0.6675, 0.8369, 0.595], ["Si", 0.5028, 0.9999, 0.5958], ["Si", 0.6667, 0.335, 0.5957], ["Si", 0.8306, 0.6643, 0.596], ["Si", 0.8356, 0.1701, 0.5941], ["C", 0.1652, 0.6654, 0.5837], ["C", 0.3333, 0.9976, 0.5831], ["C", 0.1683, 0.1702, 0.5823], ["C", 0.3359, 0.5025, 0.5817], ["C", 0.5007, 0.8345, 0.5815], ["C", 0.5005, 0.3342, 0.5823], ["C", 0.666, 0.6682, 0.5825], ["C", 0.8355, 0.0028, 0.5821], ["C", 0.6669, 0.1683, 0.5821], ["C", 0.8313, 0.5001, 0.5814], ["C", 0.0, 0.8339, 0.5837], ["C", 0.9977, 0.3351, 0.5808], ["Si", 0.1662, 0.6667, 0.5417], ["Si", 0.3329, 0.999, 0.5415], ["Si", 0.1669, 0.1671, 0.5412], ["Si", 0.3342, 0.5006, 0.5409], ["Si", 0.4999, 0.8334, 0.5408], ["Si", 0.5, 0.3336, 0.5411], ["Si", 0.6664, 0.6669, 0.5412], ["Si", 0.834, 0.0004, 0.5409], ["Si", 0.6665, 0.167, 0.5409], ["Si", 0.833, 0.5, 0.5408], ["Si", 0.0003, 0.8335, 0.5418], ["Si", 0.9994, 0.3336, 0.5403], ["C", 0.1667, 0.5, 0.5274], ["C", 0.3333, 0.8333, 0.5274], ["C", 0.1667, 1.0, 0.5274], ["C", 0.3333, 0.3333, 0.5274], ["C", 0.5, 0.6667, 0.5274], ["C", 0.5, 0.1667, 0.5274], ["C", 0.6667, 0.5, 0.5274], ["C", 0.8333, 0.8333, 0.5274], ["C", 0.6667, 1.0, 0.5274], ["C", 0.8333, 0.3333, 0.5274], ["C", 0.0, 0.6667, 0.5274], ["C", 0.0, 0.1667, 0.5274], ["Si", 0.1667, 0.5, 0.4863], ["Si", 0.3333, 0.8333, 0.4863], ["Si", 0.1667, 1.0, 0.4863], ["Si", 0.3333, 0.3333, 0.4863], ["Si", 0.5, 0.6667, 0.4863], ["Si", 0.5, 0.1667, 0.4863], ["Si", 0.6667, 0.5, 0.4863], ["Si", 0.8333, 0.8333, 0.4863], ["Si", 0.6667, 1.0, 0.4863], ["Si", 0.8333, 0.3333, 0.4863], ["Si", 0.0, 0.6667, 0.4863], ["Si", 0.0, 0.1667, 0.4863], ["C", 0.1667, 0.6667, 0.4725], ["C", 0.3333, 0.0, 0.4725], ["C", 0.1667, 0.1667, 0.4725], ["C", 0.3333, 0.5, 0.4725], ["C", 0.5, 0.8333, 0.4725], ["C", 0.5, 0.3333, 0.4725], ["C", 0.6667, 0.6667, 0.4725], ["C", 0.8333, 0.0, 0.4725], ["C", 0.6667, 0.1667, 0.4725], ["C", 0.8333, 0.5, 0.4725], ["C", 0.0, 0.8333, 0.4725], ["C", 0.0, 0.3333, 0.4725], ["Si", 0.1667, 0.6667, 0.4315], ["Si", 0.3333, 0.0, 0.4315], ["Si", 0.1667, 0.1667, 0.4315], ["Si", 0.3333, 0.5, 0.4315], ["Si", 0.5, 0.8333, 0.4315], ["Si", 0.5, 0.3333, 0.4315], ["Si", 0.6667, 0.6667, 0.4315], ["Si", 0.8333, 0.0, 0.4315], ["Si", 0.6667, 0.1667, 0.4315], ["Si", 0.8333, 0.5, 0.4315], ["Si", 0.0, 0.8333, 0.4315], ["Si", 0.0, 0.3333, 0.4315], ["C", 1.0, 0.5, 0.418], ["C", 0.1667, 0.8333, 0.418], ["C", 0.0, 0.0, 0.418], ["C", 0.1667, 0.3333, 0.418], ["C", 0.3333, 0.6667, 0.418], ["C", 0.3333, 0.1667, 0.418], ["C", 0.5, 0.5, 0.418], ["C", 0.6667, 0.8333, 0.418], ["C", 0.5, 1.0, 0.418], ["C", 0.6667, 0.3333, 0.418], ["C", 0.8333, 0.6667, 0.418], ["C", 0.8333, 0.1667, 0.418], ["Si", 1.0, 0.5, 0.3768], ["Si", 0.1667, 0.8333, 0.3768], ["Si", 0.0, 0.0, 0.3768], ["Si", 0.1667, 0.3333, 0.3768], ["Si", 0.3333, 0.6667, 0.3768], ["Si", 0.3333, 0.1667, 0.3768], ["Si", 0.5, 0.5, 0.3768], ["Si", 0.6667, 0.8333, 0.3768], ["Si", 0.5, 1.0, 0.3768], ["Si", 0.6667, 0.3333, 0.3768], ["Si", 0.8333, 0.6667, 0.3768], ["Si", 0.8333, 0.1667, 0.3768], ["C", 0.1667, 0.6667, 0.3631], ["C", 0.3333, 0.0, 0.3631], ["C", 0.1667, 0.1667, 0.3631], ["C", 0.3333, 0.5, 0.3631], ["C", 0.5, 0.8333, 0.3631], ["C", 0.5, 0.3333, 0.3631], ["C", 0.6667, 0.6667, 0.3631], ["C", 0.8333, 0.0, 0.3631], ["C", 0.6667, 0.1667, 0.3631], ["C", 0.8333, 0.5, 0.3631], ["C", 0.0, 0.8333, 0.3631], ["C", 0.0, 0.3333, 0.3631], ["H", 0.1667, 0.6667, 0.3398], ["H", 0.3333, 0.0, 0.3398], ["H", 0.1667, 0.1667, 0.3398], ["H", 0.3333, 0.5, 0.3398], ["H", 0.5, 0.8333, 0.3398], ["H", 0.5, 0.3333, 0.3398], ["H", 0.6667, 0.6667, 0.3398], ["H", 0.8333, 0.0, 0.3398], ["H", 0.6667, 0.1667, 0.3398], ["H", 0.8333, 0.5, 0.3398], ["H", 0.0, 0.8333, 0.3398], ["H", 0.0, 0.3333, 0.3398], ["Si", 0.9949, 0.4981, 0.0007], ["Si", 0.1654, 0.8301, 0.9983], ["Si", 0.9993, 0.9985, 0.997], ["Si", 0.168, 0.3349, 0.0004], ["Si", 0.3356, 0.6659, 0.9984], ["Si", 0.3363, 0.1636, 0.9978], ["Si", 0.5003, 0.5024, 0.9983], ["Si", 0.6655, 0.831, 0.999], ["Si", 0.5051, 0.9992, 0.0], ["Si", 0.6677, 0.3317, 0.0048], ["Si", 0.8288, 0.6617, 0.0005], ["Si", 0.8376, 0.1702, 0.0003], ["C", 0.1671, 0.6653, 0.0127], ["C", 0.3343, 0.9977, 0.0125], ["C", 0.1677, 0.1644, 0.012], ["C", 0.3354, 0.5007, 0.0135], ["C", 0.5005, 0.8313, 0.0136], ["C", 0.4981, 0.3335, 0.0128], ["C", 0.665, 0.6656, 0.0137], ["C", 0.8338, 0.9989, 0.0125], ["C", 0.6686, 0.1654, 0.0148], ["C", 0.8323, 0.5, 0.0156], ["C", 0.9988, 0.8317, 0.0123], ["C", 0.002, 0.3352, 0.0145], ["Si", 0.1673, 0.6667, 0.0541], ["Si", 0.333, 0.9993, 0.054], ["Si", 0.1666, 0.1657, 0.0538], ["Si", 0.3341, 0.5006, 0.0544], ["Si", 0.4999, 0.8326, 0.0545], ["Si", 0.4993, 0.3335, 0.0546], ["Si", 0.666, 0.6666, 0.0545], ["Si", 0.8337, 0.9995, 0.054], ["Si", 0.667, 0.1664, 0.0554], ["Si", 0.8332, 0.5001, 0.0558], ["Si", 1.0, 0.8336, 0.0539], ["Si", 0.0006, 0.3338, 0.055], ["C", 0.1667, 0.5, 0.0683], ["C", 0.3333, 0.8333, 0.0683], ["C", 0.1667, 1.0, 0.0683], ["C", 0.3333, 0.3333, 0.0683], ["C", 0.5, 0.6667, 0.0683], ["C", 0.5, 0.1667, 0.0683], ["C", 0.6667, 0.5, 0.0683], ["C", 0.8333, 0.8333, 0.0683], ["C", 0.6667, 1.0, 0.0683], ["C", 0.8333, 0.3333, 0.0683], ["C", 0.0, 0.6667, 0.0683], ["C", 0.0, 0.1667, 0.0683], ["Si", 0.1667, 0.5, 0.1095], ["Si", 0.3333, 0.8333, 0.1095], ["Si", 0.1667, 1.0, 0.1095], ["Si", 0.3333, 0.3333, 0.1095], ["Si", 0.5, 0.6667, 0.1095], ["Si", 0.5, 0.1667, 0.1095], ["Si", 0.6667, 0.5, 0.1095], ["Si", 0.8333, 0.8333, 0.1095], ["Si", 0.6667, 1.0, 0.1095], ["Si", 0.8333, 0.3333, 0.1095], ["Si", 0.0, 0.6667, 0.1095], ["Si", 0.0, 0.1667, 0.1095], ["C", 0.1667, 0.6667, 0.1232], ["C", 0.3333, 0.0, 0.1232], ["C", 0.1667, 0.1667, 0.1232], ["C", 0.3333, 0.5, 0.1232], ["C", 0.5, 0.8333, 0.1232], ["C", 0.5, 0.3333, 0.1232], ["C", 0.6667, 0.6667, 0.1232], ["C", 0.8333, 0.0, 0.1232], ["C", 0.6667, 0.1667, 0.1232], ["C", 0.8333, 0.5, 0.1232], ["C", 0.0, 0.8333, 0.1232], ["C", 0.0, 0.3333, 0.1232], ["Si", 0.1667, 0.6667, 0.1642], ["Si", 0.3333, 0.0, 0.1642], ["Si", 0.1667, 0.1667, 0.1642], ["Si", 0.3333, 0.5, 0.1642], ["Si", 0.5, 0.8333, 0.1642], ["Si", 0.5, 0.3333, 0.1642], ["Si", 0.6667, 0.6667, 0.1642], ["Si", 0.8333, 0.0, 0.1642], ["Si", 0.6667, 0.1667, 0.1642], ["Si", 0.8333, 0.5, 0.1642], ["Si", 0.0, 0.8333, 0.1642], ["Si", 0.0, 0.3333, 0.1642], ["C", 1.0, 0.5, 0.1778], ["C", 0.1667, 0.8333, 0.1778], ["C", 0.0, 0.0, 0.1778], ["C", 0.1667, 0.3333, 0.1778], ["C", 0.3333, 0.6667, 0.1778], ["C", 0.3333, 0.1667, 0.1778], ["C", 0.5, 0.5, 0.1778], ["C", 0.6667, 0.8333, 0.1778], ["C", 0.5, 1.0, 0.1778], ["C", 0.6667, 0.3333, 0.1778], ["C", 0.8333, 0.6667, 0.1778], ["C", 0.8333, 0.1667, 0.1778], ["Si", 1.0, 0.5, 0.2189], ["Si", 0.1667, 0.8333, 0.2189], ["Si", 0.0, 0.0, 0.2189], ["Si", 0.1667, 0.3333, 0.2189], ["Si", 0.3333, 0.6667, 0.2189], ["Si", 0.3333, 0.1667, 0.2189], ["Si", 0.5, 0.5, 0.2189], ["Si", 0.6667, 0.8333, 0.2189], ["Si", 0.5, 1.0, 0.2189], ["Si", 0.6667, 0.3333, 0.2189], ["Si", 0.8333, 0.6667, 0.2189], ["Si", 0.8333, 0.1667, 0.2189], ["C", 0.1667, 0.6667, 0.2326], ["C", 0.3333, 0.0, 0.2326], ["C", 0.1667, 0.1667, 0.2326], ["C", 0.3333, 0.5, 0.2326], ["C", 0.5, 0.8333, 0.2326], ["C", 0.5, 0.3333, 0.2326], ["C", 0.6667, 0.6667, 0.2326], ["C", 0.8333, 0.0, 0.2326], ["C", 0.6667, 0.1667, 0.2326], ["C", 0.8333, 0.5, 0.2326], ["C", 0.0, 0.8333, 0.2326], ["C", 0.0, 0.3333, 0.2326], ["H", 0.1667, 0.6667, 0.2559], ["H", 0.3333, 0.0, 0.2559], ["H", 0.1667, 0.1667, 0.2559], ["H", 0.3333, 0.5, 0.2559], ["H", 0.5, 0.8333, 0.2559], ["H", 0.5, 0.3333, 0.2559], ["H", 0.6667, 0.6667, 0.2559], ["H", 0.8333, 0.0, 0.2559], ["H", 0.6667, 0.1667, 0.2559], ["H", 0.8333, 0.5, 0.2559], ["H", 0.0, 0.8333, 0.2559], ["H", 0.0, 0.3333, 0.2559], ["La", 0.3162, 0.4511, 0.7338], ["O", 0.3983, 0.8287, 0.6859], ["O", 0.9704, 0.7922, 0.8508], ["La", 0.7301, 0.7878, 0.86], ["O", 0.3652, 0.5133, 0.907], ["La", 0.9448, 0.8307, 0.6663], ["O", 0.8233, 0.3202, 0.8463], ["O", 0.1612, 0.8259, 0.9626], ["O", 0.3999, 0.0673, 0.7228], ["O", 0.5311, 0.4444, 0.7557], ["O", 0.0144, 0.2752, 0.9098], ["O", 0.5518, 0.0997, 0.8083], ["Ti", 0.4055, 0.4031, 0.8774], ["O", 0.4771, 0.3207, 0.8444], ["La", 0.4046, 0.8478, 0.7373], ["O", 0.4807, 0.5712, 0.8524], ["O", 0.6846, 0.1604, 0.6788], ["O", 0.7264, 0.702, 0.8056], ["O", 0.1739, 0.8025, 0.7619], ["O", 0.0871, 0.7492, 0.6969], ["O", 0.2619, 0.3876, 0.7898], ["La", 0.1665, 0.6109, 0.6651], ["O", 0.674, 0.3426, 0.6317], ["O", 0.3425, 0.662, 0.9628], ["O", 0.9585, 0.2033, 0.8038], ["O", 0.1699, 0.343, 0.9653], ["La", 0.9625, 0.7756, 0.9295], ["La", 0.2308, 0.261, 0.661], ["La", 0.8517, 0.1544, 0.7189], ["O", 0.7637, 0.9606, 0.6827], ["La", 0.5883, 0.3089, 0.7231], ["O", 0.506, 0.499, 0.6323], ["La", 0.3651, 0.955, 0.9294], ["O", 0.9709, 0.4804, 0.6314], ["O", 0.6789, 0.6965, 0.9116], ["La", 0.193, 0.5852, 0.7983], ["O", 0.0093, 0.0146, 0.6322], ["La", 0.3623, 0.0157, 0.6681], ["O", 0.8495, 0.0075, 0.8785], ["La", 0.6621, 0.3975, 0.939], ["O", 0.4861, 0.3373, 0.6807], ["O", 0.5228, 0.0025, 0.6317], ["La", 0.2036, 0.0062, 0.8597], ["O", 0.1556, 0.6938, 0.8994], ["La", 0.1261, 0.4997, 0.9338], ["O", 0.2227, 0.2469, 0.8721], ["La", 0.3552, 0.7106, 0.8731], ["La", 0.1906, 0.2002, 0.9304], ["O", 0.7998, 0.3244, 0.7438], ["O", 0.8136, 0.6384, 0.9655], ["O", 0.1837, 0.5596, 0.7451], ["O", 0.8437, 0.1838, 0.9657], ["La", 0.9808, 0.7755, 0.7983], ["La", 0.9686, 0.5705, 0.8642], ["O", 0.9498, 0.5397, 0.7943], ["La", 0.1504, 0.9824, 0.7364], ["O", 0.8328, 0.1755, 0.6311], ["O", 0.9695, 0.4949, 0.966], ["La", 0.9841, 0.5894, 0.7345], ["La", 0.5069, 0.47, 0.8076], ["O", 0.2917, 0.4843, 0.6855], ["O", 0.6573, 0.8195, 0.9632], ["O", 0.3514, 0.1658, 0.9622], ["O", 0.3884, 0.9856, 0.8762], ["O", 0.2754, 0.8089, 0.8265], ["O", 0.4486, 0.7721, 0.7862], ["O", 0.9735, 0.3672, 0.6848], ["Ti", 0.468, 0.9047, 0.8149], ["O", 0.4778, 0.3236, 0.9024], ["O", 0.5668, 0.8781, 0.8433], ["O", 0.1558, 0.3597, 0.6287], ["O", 0.6359, 0.1748, 0.9148], ["O", 0.1485, 0.0432, 0.6885], ["O", 0.6939, 0.6354, 0.6815], ["Ti", 0.8316, 0.3431, 0.6602], ["O", 0.8153, 0.6459, 0.6313], ["Ti", 0.5299, 0.6729, 0.9344], ["O", 0.9999, 0.9968, 0.961], ["La", 0.6845, 0.7741, 0.7579], ["O", 0.6878, 0.9909, 0.749], ["O", 0.5051, 0.8157, 0.9144], ["La", 0.7873, 0.2719, 0.7951], ["O", 0.3385, 0.1624, 0.6309], ["O", 0.5082, 0.5103, 0.9623], ["O", 0.0838, 0.1879, 0.7452], ["La", 0.5927, 0.2075, 0.8682], ["La", 0.7508, 0.0427, 0.9282], ["O", 0.9071, 0.7856, 0.7485], ["Ti", 0.1059, 0.2015, 0.7849], ["O", 0.7792, 0.4497, 0.6832], ["La", 0.9978, 0.2428, 0.8615], ["O", 0.6704, 0.8554, 0.6308], ["O", 0.4966, 0.6861, 0.7262], ["O", 0.146, 0.509, 0.8483], ["O", 0.1652, 0.829, 0.6345], ["O", 0.5267, 0.0065, 0.9653], ["La", 0.5123, 0.6918, 0.672], ["O", 0.1274, 0.0485, 0.7945], ["Ti", 0.6962, 0.023, 0.6529], ["Ti", 0.6417, 0.4789, 0.6585], ["O", 0.159, 0.986, 0.9075], ["O", 0.3482, 0.6727, 0.6311], ["O", 0.8371, 0.5297, 0.9049]]}, "structure_after_r2scan": {"lattice_angstrom": [[9.228, 5.328, 0.0], [-9.228, 5.328, 0.0], [0.0, 0.0, 46.001]], "sites_fractional": [["Si", 0.9937, 0.4965, 0.5952], ["Si", 0.1647, 0.8311, 0.5982], ["Si", 0.0021, 0.004, 0.5968], ["Si", 0.1648, 0.3389, 0.5945], ["Si", 0.3363, 0.6669, 0.5959], ["Si", 0.3337, 0.1658, 0.5957], ["Si", 0.4996, 0.5003, 0.596], ["Si", 0.667, 0.8366, 0.5951], ["Si", 0.5024, 0.9996, 0.5955], ["Si", 0.6664, 0.3345, 0.5954], ["Si", 0.83, 0.6636, 0.5957], ["Si", 0.8345, 0.169, 0.594], ["C", 0.1652, 0.6648, 0.5837], ["C", 0.3328, 0.9973, 0.5832], ["C", 0.1678, 0.1697, 0.5825], ["C", 0.3354, 0.5015, 0.5817], ["C", 0.5003, 0.8341, 0.5816], ["C", 0.5, 0.3338, 0.5824], ["C", 0.6656, 0.6682, 0.5825], ["C", 0.8348, 0.0021, 0.5821], ["C", 0.6665, 0.1679, 0.582], ["C", 0.8312, 0.4997, 0.5813], ["C", 0.9994, 0.8334, 0.5836], ["C", 0.9973, 0.334, 0.5809], ["Si", 0.1662, 0.6664, 0.5417], ["Si", 0.3329, 0.9988, 0.5416], ["Si", 0.1669, 0.1671, 0.5413], ["Si", 0.3342, 0.5003, 0.541], ["Si", 0.4998, 0.8332, 0.5409], ["Si", 0.4999, 0.3335, 0.5412], ["Si", 0.6662, 0.6669, 0.5412], ["Si", 0.8338, 0.0003, 0.541], ["Si", 0.6664, 0.167, 0.5409], ["Si", 0.8329, 0.4999, 0.5407], ["Si", 0.0001, 0.8333, 0.5418], ["Si", 0.9992, 0.3333, 0.5404], ["C", 0.1667, 0.5, 0.5274], ["C", 0.3333, 0.8333, 0.5274], ["C", 0.1667, 1.0, 0.5274], ["C", 0.3333, 0.3333, 0.5274], ["C", 0.5, 0.6667, 0.5274], ["C", 0.5, 0.1667, 0.5274], ["C", 0.6667, 0.5, 0.5274], ["C", 0.8333, 0.8333, 0.5274], ["C", 0.6667, 1.0, 0.5274], ["C", 0.8333, 0.3333, 0.5274], ["C", 0.0, 0.6667, 0.5274], ["C", 0.0, 0.1667, 0.5274], ["Si", 0.1667, 0.5, 0.4863], ["Si", 0.3333, 0.8333, 0.4863], ["Si", 0.1667, 1.0, 0.4863], ["Si", 0.3333, 0.3333, 0.4863], ["Si", 0.5, 0.6667, 0.4863], ["Si", 0.5, 0.1667, 0.4863], ["Si", 0.6667, 0.5, 0.4863], ["Si", 0.8333, 0.8333, 0.4863], ["Si", 0.6667, 1.0, 0.4863], ["Si", 0.8333, 0.3333, 0.4863], ["Si", 0.0, 0.6667, 0.4863], ["Si", 0.0, 0.1667, 0.4863], ["C", 0.1667, 0.6667, 0.4725], ["C", 0.3333, 0.0, 0.4725], ["C", 0.1667, 0.1667, 0.4725], ["C", 0.3333, 0.5, 0.4725], ["C", 0.5, 0.8333, 0.4725], ["C", 0.5, 0.3333, 0.4725], ["C", 0.6667, 0.6667, 0.4725], ["C", 0.8333, 0.0, 0.4725], ["C", 0.6667, 0.1667, 0.4725], ["C", 0.8333, 0.5, 0.4725], ["C", 0.0, 0.8333, 0.4725], ["C", 0.0, 0.3333, 0.4725], ["Si", 0.1667, 0.6667, 0.4315], ["Si", 0.3333, 0.0, 0.4315], ["Si", 0.1667, 0.1667, 0.4315], ["Si", 0.3333, 0.5, 0.4315], ["Si", 0.5, 0.8333, 0.4315], ["Si", 0.5, 0.3333, 0.4315], ["Si", 0.6667, 0.6667, 0.4315], ["Si", 0.8333, 0.0, 0.4315], ["Si", 0.6667, 0.1667, 0.4315], ["Si", 0.8333, 0.5, 0.4315], ["Si", 0.0, 0.8333, 0.4315], ["Si", 0.0, 0.3333, 0.4315], ["C", 1.0, 0.5, 0.418], ["C", 0.1667, 0.8333, 0.418], ["C", 0.0, 0.0, 0.418], ["C", 0.1667, 0.3333, 0.418], ["C", 0.3333, 0.6667, 0.418], ["C", 0.3333, 0.1667, 0.418], ["C", 0.5, 0.5, 0.418], ["C", 0.6667, 0.8333, 0.418], ["C", 0.5, 1.0, 0.418], ["C", 0.6667, 0.3333, 0.418], ["C", 0.8333, 0.6667, 0.418], ["C", 0.8333, 0.1667, 0.418], ["Si", 1.0, 0.5, 0.3768], ["Si", 0.1667, 0.8333, 0.3768], ["Si", 0.0, 0.0, 0.3768], ["Si", 0.1667, 0.3333, 0.3768], ["Si", 0.3333, 0.6667, 0.3768], ["Si", 0.3333, 0.1667, 0.3768], ["Si", 0.5, 0.5, 0.3768], ["Si", 0.6667, 0.8333, 0.3768], ["Si", 0.5, 1.0, 0.3768], ["Si", 0.6667, 0.3333, 0.3768], ["Si", 0.8333, 0.6667, 0.3768], ["Si", 0.8333, 0.1667, 0.3768], ["C", 0.1667, 0.6667, 0.3631], ["C", 0.3333, 0.0, 0.3631], ["C", 0.1667, 0.1667, 0.3631], ["C", 0.3333, 0.5, 0.3631], ["C", 0.5, 0.8333, 0.3631], ["C", 0.5, 0.3333, 0.3631], ["C", 0.6667, 0.6667, 0.3631], ["C", 0.8333, 0.0, 0.3631], ["C", 0.6667, 0.1667, 0.3631], ["C", 0.8333, 0.5, 0.3631], ["C", 0.0, 0.8333, 0.3631], ["C", 0.0, 0.3333, 0.3631], ["H", 0.1667, 0.6667, 0.3398], ["H", 0.3333, 0.0, 0.3398], ["H", 0.1667, 0.1667, 0.3398], ["H", 0.3333, 0.5, 0.3398], ["H", 0.5, 0.8333, 0.3398], ["H", 0.5, 0.3333, 0.3398], ["H", 0.6667, 0.6667, 0.3398], ["H", 0.8333, 0.0, 0.3398], ["H", 0.6667, 0.1667, 0.3398], ["H", 0.8333, 0.5, 0.3398], ["H", 0.0, 0.8333, 0.3398], ["H", 0.0, 0.3333, 0.3398], ["Si", 0.9949, 0.4969, 0.0007], ["Si", 0.1641, 0.8292, 0.9984], ["Si", 0.998, 0.9983, 0.997], ["Si", 0.1673, 0.3346, 0.0004], ["Si", 0.3345, 0.6653, 0.9985], ["Si", 0.3342, 0.162, 0.9978], ["Si", 0.5003, 0.5042, 0.9982], ["Si", 0.6644, 0.8315, 0.9989], ["Si", 0.5016, 0.9974, 1.0], ["Si", 0.6665, 0.3308, 0.0101], ["Si", 0.8276, 0.6627, 0.0005], ["Si", 0.8375, 0.1701, 0.0003], ["C", 0.1658, 0.6645, 0.0127], ["C", 0.3328, 0.9972, 0.0126], ["C", 0.1673, 0.1644, 0.012], ["C", 0.3349, 0.5001, 0.0135], ["C", 0.4994, 0.8313, 0.0135], ["C", 0.4987, 0.3334, 0.0122], ["C", 0.6646, 0.6663, 0.0137], ["C", 0.8328, 0.999, 0.0124], ["C", 0.6671, 0.1644, 0.0148], ["C", 0.8317, 0.4996, 0.0155], ["C", 0.9979, 0.8313, 0.0123], ["C", 0.0012, 0.3343, 0.0146], ["Si", 0.1674, 0.6664, 0.054], ["Si", 0.3321, 0.9985, 0.0539], ["Si", 0.1661, 0.1651, 0.0536], ["Si", 0.3341, 0.5009, 0.0543], ["Si", 0.4992, 0.8322, 0.0543], ["Si", 0.4985, 0.3336, 0.0552], ["Si", 0.6658, 0.6673, 0.0544], ["Si", 0.8337, 0.9994, 0.0538], ["Si", 0.6668, 0.1653, 0.056], ["Si", 0.834, 0.5008, 0.0563], ["Si", 0.9996, 0.8337, 0.0538], ["Si", 0.001, 0.3336, 0.0549], ["C", 0.1667, 0.5, 0.0683], ["C", 0.3333, 0.8333, 0.0683], ["C", 0.1667, 1.0, 0.0683], ["C", 0.3333, 0.3333, 0.0683], ["C", 0.5, 0.6667, 0.0683], ["C", 0.5, 0.1667, 0.0683], ["C", 0.6667, 0.5, 0.0683], ["C", 0.8333, 0.8333, 0.0683], ["C", 0.6667, 1.0, 0.0683], ["C", 0.8333, 0.3333, 0.0683], ["C", 0.0, 0.6667, 0.0683], ["C", 0.0, 0.1667, 0.0683], ["Si", 0.1667, 0.5, 0.1095], ["Si", 0.3333, 0.8333, 0.1095], ["Si", 0.1667, 1.0, 0.1095], ["Si", 0.3333, 0.3333, 0.1095], ["Si", 0.5, 0.6667, 0.1095], ["Si", 0.5, 0.1667, 0.1095], ["Si", 0.6667, 0.5, 0.1095], ["Si", 0.8333, 0.8333, 0.1095], ["Si", 0.6667, 1.0, 0.1095], ["Si", 0.8333, 0.3333, 0.1095], ["Si", 0.0, 0.6667, 0.1095], ["Si", 0.0, 0.1667, 0.1095], ["C", 0.1667, 0.6667, 0.1232], ["C", 0.3333, 0.0, 0.1232], ["C", 0.1667, 0.1667, 0.1232], ["C", 0.3333, 0.5, 0.1232], ["C", 0.5, 0.8333, 0.1232], ["C", 0.5, 0.3333, 0.1232], ["C", 0.6667, 0.6667, 0.1232], ["C", 0.8333, 0.0, 0.1232], ["C", 0.6667, 0.1667, 0.1232], ["C", 0.8333, 0.5, 0.1232], ["C", 0.0, 0.8333, 0.1232], ["C", 0.0, 0.3333, 0.1232], ["Si", 0.1667, 0.6667, 0.1642], ["Si", 0.3333, 0.0, 0.1642], ["Si", 0.1667, 0.1667, 0.1642], ["Si", 0.3333, 0.5, 0.1642], ["Si", 0.5, 0.8333, 0.1642], ["Si", 0.5, 0.3333, 0.1642], ["Si", 0.6667, 0.6667, 0.1642], ["Si", 0.8333, 0.0, 0.1642], ["Si", 0.6667, 0.1667, 0.1642], ["Si", 0.8333, 0.5, 0.1642], ["Si", 0.0, 0.8333, 0.1642], ["Si", 0.0, 0.3333, 0.1642], ["C", 1.0, 0.5, 0.1778], ["C", 0.1667, 0.8333, 0.1778], ["C", 0.0, 0.0, 0.1778], ["C", 0.1667, 0.3333, 0.1778], ["C", 0.3333, 0.6667, 0.1778], ["C", 0.3333, 0.1667, 0.1778], ["C", 0.5, 0.5, 0.1778], ["C", 0.6667, 0.8333, 0.1778], ["C", 0.5, 1.0, 0.1778], ["C", 0.6667, 0.3333, 0.1778], ["C", 0.8333, 0.6667, 0.1778], ["C", 0.8333, 0.1667, 0.1778], ["Si", 1.0, 0.5, 0.2189], ["Si", 0.1667, 0.8333, 0.2189], ["Si", 0.0, 0.0, 0.2189], ["Si", 0.1667, 0.3333, 0.2189], ["Si", 0.3333, 0.6667, 0.2189], ["Si", 0.3333, 0.1667, 0.2189], ["Si", 0.5, 0.5, 0.2189], ["Si", 0.6667, 0.8333, 0.2189], ["Si", 0.5, 1.0, 0.2189], ["Si", 0.6667, 0.3333, 0.2189], ["Si", 0.8333, 0.6667, 0.2189], ["Si", 0.8333, 0.1667, 0.2189], ["C", 0.1667, 0.6667, 0.2326], ["C", 0.3333, 0.0, 0.2326], ["C", 0.1667, 0.1667, 0.2326], ["C", 0.3333, 0.5, 0.2326], ["C", 0.5, 0.8333, 0.2326], ["C", 0.5, 0.3333, 0.2326], ["C", 0.6667, 0.6667, 0.2326], ["C", 0.8333, 0.0, 0.2326], ["C", 0.6667, 0.1667, 0.2326], ["C", 0.8333, 0.5, 0.2326], ["C", 0.0, 0.8333, 0.2326], ["C", 0.0, 0.3333, 0.2326], ["H", 0.1667, 0.6667, 0.2559], ["H", 0.3333, 0.0, 0.2559], ["H", 0.1667, 0.1667, 0.2559], ["H", 0.3333, 0.5, 0.2559], ["H", 0.5, 0.8333, 0.2559], ["H", 0.5, 0.3333, 0.2559], ["H", 0.6667, 0.6667, 0.2559], ["H", 0.8333, 0.0, 0.2559], ["H", 0.6667, 0.1667, 0.2559], ["H", 0.8333, 0.5, 0.2559], ["H", 0.0, 0.8333, 0.2559], ["H", 0.0, 0.3333, 0.2559], ["La", 0.3286, 0.4562, 0.7341], ["O", 0.3977, 0.8244, 0.6843], ["O", 0.9663, 0.7934, 0.8508], ["La", 0.7262, 0.7865, 0.8601], ["O", 0.3656, 0.5154, 0.9075], ["La", 0.9443, 0.8299, 0.6655], ["O", 0.8212, 0.321, 0.8458], ["O", 0.1602, 0.8259, 0.9627], ["O", 0.3916, 0.056, 0.722], ["O", 0.5212, 0.4167, 0.7555], ["O", 0.0133, 0.2759, 0.9102], ["O", 0.5466, 0.1017, 0.8091], ["Ti", 0.4045, 0.3994, 0.8766], ["O", 0.4672, 0.3111, 0.845], ["La", 0.3669, 0.8223, 0.7351], ["O", 0.4816, 0.5665, 0.8523], ["O", 0.6833, 0.1616, 0.6791], ["O", 0.7234, 0.7009, 0.8061], ["O", 0.1634, 0.8018, 0.7626], ["O", 0.0984, 0.7518, 0.6983], ["O", 0.278, 0.3976, 0.7895], ["La", 0.1651, 0.6018, 0.6644], ["O", 0.6737, 0.3414, 0.6316], ["O", 0.3404, 0.661, 0.9629], ["O", 0.9867, 0.2388, 0.8052], ["O", 0.168, 0.3428, 0.9654], ["La", 0.9606, 0.7767, 0.93], ["La", 0.233, 0.2622, 0.6609], ["La", 0.8637, 0.1619, 0.7182], ["O", 0.7593, 0.9611, 0.6837], ["La", 0.5853, 0.296, 0.7216], ["O", 0.5064, 0.4984, 0.6324], ["La", 0.3614, 0.9513, 0.929], ["O", 0.9704, 0.4791, 0.631], ["O", 0.6793, 0.6999, 0.9119], ["La", 0.1852, 0.5762, 0.7985], ["O", 0.0069, 0.0124, 0.6321], ["La", 0.3543, 0.0062, 0.6674], ["O", 0.8337, 0.0082, 0.8779], ["La", 0.6623, 0.3957, 0.9386], ["O", 0.4877, 0.3406, 0.6807], ["O", 0.5219, 0.0028, 0.6316], ["La", 0.2036, 0.0076, 0.8591], ["O", 0.1551, 0.6942, 0.8998], ["La", 0.1257, 0.5003, 0.934], ["O", 0.2191, 0.245, 0.8729], ["La", 0.354, 0.7074, 0.8728], ["La", 0.191, 0.2017, 0.9303], ["O", 0.8028, 0.3267, 0.7425], ["O", 0.8116, 0.6356, 0.9657], ["O", 0.181, 0.5607, 0.7444], ["O", 0.8382, 0.1846, 0.9659], ["La", 0.9798, 0.7763, 0.7983], ["La", 0.9681, 0.5719, 0.8644], ["O", 0.9464, 0.5383, 0.7933], ["La", 0.1458, 0.9861, 0.7362], ["O", 0.83, 0.1735, 0.6311], ["O", 0.9663, 0.4926, 0.9662], ["La", 0.9742, 0.5873, 0.7347], ["La", 0.5167, 0.4627, 0.8069], ["O", 0.2966, 0.4861, 0.686], ["O", 0.6565, 0.8208, 0.9632], ["O", 0.3514, 0.1669, 0.9623], ["O", 0.3888, 0.9842, 0.8755], ["O", 0.2643, 0.8034, 0.8262], ["O", 0.4421, 0.7843, 0.7839], ["O", 0.9743, 0.3618, 0.6836], ["Ti", 0.4571, 0.9054, 0.8143], ["O", 0.4832, 0.3302, 0.9027], ["O", 0.556, 0.8685, 0.8408], ["O", 0.1556, 0.3582, 0.629], ["O", 0.6344, 0.1762, 0.9153], ["O", 0.1415, 0.0435, 0.6886], ["O", 0.6983, 0.638, 0.6811], ["Ti", 0.8294, 0.3405, 0.6593], ["O", 0.8147, 0.6449, 0.6311], ["Ti", 0.5255, 0.6696, 0.934], ["O", 0.9977, 0.996, 0.9611], ["La", 0.688, 0.8008, 0.7614], ["O", 0.7523, 0.0405, 0.7595], ["O", 0.501, 0.8149, 0.9145], ["La", 0.7843, 0.2564, 0.7932], ["O", 0.3367, 0.1609, 0.631], ["O", 0.508, 0.5095, 0.9624], ["O", 0.0992, 0.1983, 0.7459], ["La", 0.5933, 0.2071, 0.8683], ["La", 0.7473, 0.0396, 0.9286], ["O", 0.9025, 0.796, 0.7493], ["Ti", 0.1185, 0.2124, 0.7858], ["O", 0.7838, 0.4519, 0.6827], ["La", 0.995, 0.2433, 0.8618], ["O", 0.6714, 0.8563, 0.631], ["O", 0.5048, 0.6962, 0.7279], ["O", 0.1436, 0.5092, 0.8492], ["O", 0.162, 0.8259, 0.6344], ["O", 0.5231, 0.008, 0.9654], ["La", 0.5179, 0.6945, 0.6718], ["O", 0.1271, 0.0554, 0.7978], ["Ti", 0.6925, 0.0231, 0.6531], ["Ti", 0.6446, 0.4804, 0.658], ["O", 0.1558, 0.9856, 0.9074], ["O", 0.3485, 0.6704, 0.6311], ["O", 0.8334, 0.5281, 0.9051]]}, "definitions": "The barrier for holes is the channel's valence edge less the insulator's, and that for electrons is the insulator's conduction edge less the channel's. By our own rule, the glass's valence edge passes over one filled level for every 20 anions, which in oxides usually puts it 0.2 to 0.7 eV under the highest, and with nitrogen can put it further. Its conduction edge passes over up to as many empty levels that are spread over fewer than ten atoms.", "run_times": ["r²SCAN and HSE06 on the channel's crystal (8 atoms): 8 s on 16 vCPUs (Intel Xeon).", "melt, quench and vibrations of the glass with PET-MAD, 6 runs (91 atoms): 893 to 1,368 s each on 4 vCPUs (AMD EPYC, Intel Xeon).", "r²SCAN relaxation of the glass in the DFT code, 6 runs (91 atoms): 183 to 804 s each on 16 vCPUs (AMD EPYC, Intel Xeon).", "levels of the glass in the DFT code, once with HSE06 and twice with dielectric-dependent PBE0, 6 runs (91 atoms): 216 to 385 s each on 16 vCPUs (AMD EPYC).", "melt and quench of the insulator on the channel with PET-MAD, 10 runs (271 atoms): 1,094 to 1,405 s each on 16 vCPUs (AMD EPYC).", "r²SCAN relaxation of the stack in the DFT code, 10 runs (367 atoms): 263 to 639 s each on 16 vCPUs (AMD EPYC, Intel Xeon)."]}